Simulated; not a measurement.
{"formula": "Rh2S3", "space_group": "Pbcn", "property": "the band gap in LAK, TASK, mTASK or HLE17, semilocal stand-ins for a hybrid", "method": {"name": "a meta-GGA made for gaps, starting from the crystal as relaxed in r²SCAN", "program": "VASP 6.6.1", "settings": {"functional": "TASK"}, "run_in": "TASK", "in_general": "Each meta-GGA is self-consistent on the ground state's structure and magnetic order, without spin–orbit coupling. In our tests against measured gaps, mean errors for s–p semiconductors and wide-gap insulators were: TASK +0.1 and −0.5 eV, mTASK +0.4 and +0.5, LAK −0.2 and −2.4, HLE17 −0.3 and −1.7, and r²SCAN −0.6 and −2.5. All were low for oxides with empty d shells, and TASK averaged −0.7 in oxides and fluorides. VASP gives the levels, and our own scripts find the band edges. Any check in GPAW calls Libxc through a wrapper of our own for LAK and HLE17, and makes some of its PAW files afresh."}, "values": {"band_gap_in_TASK_in_eV": 0.47, "excess_of_the_least_direct_gap_over_the_band_gap_in_TASK_in_eV": 0}, "structure": {"cell": {"a": 8.513, "b": 6.005, "c": 6.163}, "sites": [["Rh", "8d", 0.1064, 0.2487, 0.0327], ["S", "4c", 0, 0.548, 0.25], ["S", "8d", 0.1515, 0.1092, 0.3935]], "relaxed_in": "r²SCAN", "starting_structure": "a measured one from the Crystallography Open Database"}, "notes_on_the_results": {"notes": ["Band gap in TASK, by VASP, on the structure that r²SCAN gave: 0.47 eV, direct, at Γ.", "Band gap in r²SCAN itself, by our DFT code in the ground state: 0.46 eV, direct, at Γ."]}, "run_times": {"this_calculation": ["VASP, TASK ground state and band-edge search (20 atoms, 72 k-points): 20 min on 16 vCPUs (AMD EPYC)."]}}